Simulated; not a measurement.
{"formula": "CrPd6Sb", "space_group": "P4/mmm", "property": "relaxed structure and formation energy", "method": {"name": "r²SCAN", "program": "dft", "known_error": "On magnetic metals in our tests, it missed measured formation enthalpies by 0.08 eV per atom and volumes by 2% on average. Its competing phases and elements may have used any of our builds. Put on one zero, their energies agreed within 0.13 meV per atom in nine of ten, but about one magnetic run in fifty ended in another state."}, "notes": ["A learned potential took the relaxation's first steps, and DFT finished it. No distortion of lower symmetry was looked for, except any that an order of spins or orbitals brings, so the crystal may be unstable against one.", "The values with spin–orbit coupling rest on a further run, with no atom moved and the spins started along c. All the others leave it out.", "The hull is built from a list of measured and predicted phases of these elements, in the same method. Most of those were relaxed by a learned potential and then loosely by DFT, which in a few left the potential's cell as it was.", "In our tests the cohesive energies of 22 transition metals missed by 0.4 eV per atom on average, and a compound carries its elements' errors in proportion.", "The states at the Fermi level are averaged over about 0.1 eV.", "A label such as Pd1 counts that element's sites, in the structure's order.", "Our list of phases has no other structure of this formula, so none was compared.", "r²SCAN puts the magnetic metals Cr, Fe and Co too low in energy beside many of their compounds, so one that has been made can seem unstable, most of all where that element is among its competing phases. In our tests, the formation energies of CoSb, Co₂P, Zr₂Co, HfCo₂, FeGe, FeSi and Cr₃Si lay about 0.1 to 0.2 eV per atom above measured ones, but those of Pt's alloys with Cr or Fe (CrPt₃, FePt, FePt₃ and Fe₃Pt) lay about as far below.", "r²SCAN can give a metal moments that are too large, or that the real one lacks, and can choose the wrong order."], "structure": {"cell": {"a": 3.981, "c": 7.816}, "sites": [["Cr", "1a", 0, 0, 0], ["Pd", "1c", 0.5, 0.5, 0], ["Pd", "1d", 0.5, 0.5, 0.5], ["Pd", "4i", 0, 0.5, 0.2458], ["Sb", "1b", 0, 0, 0.5]], "relaxed_in": "r²SCAN", "before_relaxation": {"source": "a calculated one from the Alexandria database", "space_group": "P4/mmm", "cell": {"a": 3.992, "c": 7.944}, "sites": [["Cr", "1a", 0, 0, 0], ["Pd", "1c", 0.5, 0.5, 0], ["Pd", "1d", 0.5, 0.5, 0.5], ["Pd", "4i", 0, 0.5, 0.244], ["Sb", "1b", 0, 0, 0.5]]}}, "values": {"formation_energy_eV_per_atom": -0.266, "energy_above_hull_meV_per_atom": 27, "cohesive_energy_eV_per_atom": 4.1, "band_gap_eV": 0.0, "states_at_fermi_level_per_eV_per_atom": 0.68, "unenhanced_sommerfeld_coefficient_mJ_per_K2_per_mol_of_atoms": 1.61, "density_g_per_cm3": 10.89, "volume_Å3_per_atom": 15.48, "magnetic_order": "antiferromagnetic", "kind_of_order_is_decided_in_this_method": true, "net_moment_μB_per_formula_unit": 0.0, "formation_energy_with_spin_orbit_eV_per_atom": -0.262, "band_gap_with_spin_orbit_eV": 0.0, "states_at_fermi_level_with_spin_orbit_per_eV_per_atom": 0.68, "dimensions_of_bonding": 3, "is_polar": false, "nearest_neighbours_Å": {"Cr–Pd": 2.77, "Pd–Pd": 2.77, "Pd–Sb": 2.81}, "neighbours": {"Cr": "12 Pd (8 at 2.77 and 4 at 2.81 Å) [cuboctahedron]", "Pd1": "8 Pd at 2.77 Å and 4 Cr at 2.81 Å [cuboctahedron]", "Pd2": "8 Pd at 2.81 Å and 4 Sb at 2.81 Å [cuboctahedron]", "Pd3": "2 Cr at 2.77 Å, 8 Pd (2 at 2.77 and 6 at 2.81 Å) and 2 Sb at 2.81 Å [cuboctahedron]", "Sb": "12 Pd at 2.81 Å [cuboctahedron]"}, "shortest_distances_of_other_pairs_Å": {"Cr–Sb": 3.91, "Cr–Cr": 3.98, "Sb–Sb": 3.98}, "lowest_mixture_of_other_formulas": [{"formula": "CrPd3", "space_group": "Pm-3m", "share_of_atoms": 0.5, "formation_energy_eV_per_atom": -0.161, "structure_is_from": "the Materials Project"}, {"formula": "Pd20Sb7", "space_group": "R-3", "share_of_atoms": 0.45, "formation_energy_eV_per_atom": -0.439, "structure_is_from": "the Materials Project"}, {"formula": "Pd5Sb", "space_group": "C2/m", "share_of_atoms": 0.05, "formation_energy_eV_per_atom": -0.315, "structure_is_by_analogy": true}], "energy_above_that_mixture_meV_per_atom": 27}, "notes_on_the_results": {"notes": ["The formation energy is relative to antiferromagnetic bcc Cr, fcc Pd (ferromagnetic in r²SCAN, unlike the real metal; the moments lower that metal by about 10 meV per Pd atom) and rhombohedral Sb."]}, "run_times": {"relaxation_and_ground_state": ["The learned potential PET-OMat, first guess at the structure, which DFT may not use (8 atoms): 11 s on 4 vCPUs (AMD EPYC).", "r²SCAN single point, 7 runs (spin-polarised): from 9 s (8 atoms, 64 k-points) to 38 s (8 atoms, 810 k-points) on 4 vCPUs (AMD EPYC), summing to 2.6 min.", "r²SCAN single point, 5 runs (16 atoms, spin-polarised): from 11 s (200 k-points, light settings) to 23 s (392 k-points) on 16 vCPUs (AMD EPYC), summing to 73 s.", "r²SCAN relaxation (8 atoms, 294 k-points, spin-polarised, 5 steps): 7 s on 16 vCPUs (AMD EPYC).", "r²SCAN single point with band energies (16 atoms, 392 k-points, bands at 100 k-points, spin-polarised): 38 s on 16 vCPUs (AMD EPYC).", "r²SCAN single point with density of states (16 atoms, 72 k-points, 576-point k-mesh for the density of states, spin-polarised): 12 s on 16 vCPUs (AMD EPYC).", "r²SCAN+SOC single point with density of states (16 atoms, 72 k-points, 576-point k-mesh for the density of states): 65 s on 16 vCPUs (Intel Xeon).", "Together these used 63 vCPU-minutes."]}}